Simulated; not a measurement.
{"material": "amorphous In₈₄W₁₆ oxide", "family": "amorphous oxide semiconductors", "design": {"base": "In", "second": "W", "second_percent": 16, "third": null, "third_percent": 0, "fourth": null, "fourth_percent": 0}, "nominal_atomic_percent": {"In": 30.66, "O": 63.5, "W": 5.84}, "method": "The learned potential PET-MAD-S 1.6 cooled 6 melts of about 102 atoms (starting temperature 3100 to 3700 K) at 69 to 82 K/ps, with its pressure corrected to DFT's, to 45% of their starting temperature, and then to 300 K in a few ps. r²SCAN+rVV10 then relaxed each glass's atoms and volume at 0 K. Springs kept the hot anions from pairing. So fast a quench leaves more disorder than a real glass has, and the composition may really crystallise or unmix. VASP then calculated the cells in r²SCAN+rVV10 at one k-point, without spin. A cell counts as relaxed if no force is over 0.15 eV/Å. A learned potential proposes how the ions follow a strain or a field, and directions in which it slides are pinned. That can leave one cell's modulus a fifth too high. The moduli are Voigt's averages, an upper bound. Neighbours are counted within 1.32 times the cation's usual distance to its three nearest anions, and their means are over the cations. The mean bond length averages each kind of bond's median. The formation energy is from the elements' crystals and molecules, whose runs had their own cutoff and k-meshes, with no correction. The electrons' responses are plain r²SCAN's. ε∞ is from our DFT code, by perturbation theory on a 3×3×3 mesh, with the cells as VASP had relaxed them. The ions' part of κ is VASP's, with Born charges from a finite field at one k-point. The spectrum is VASP's, of independent electrons on a 3×3×3 mesh, with the empty bands raised by HSE06's shift. Tauc's line is fitted where α is 30,000 to 200,000 per cm, and no gap is given where it ends well below the cells' lowest transitions. The index is at 633 nm, from our DFT code's ε∞, with that spectrum's dispersion.", "check_against_measurements": {"summary": "Against measurements on dense films and bulk glasses of oxides and oxynitrides, this method's mean error, and its root-mean-square error in a change, were: density 1% low and 5% (45 cases); Young's modulus 18% low and 21% (29 cases); index 1% high and 3% (34 cases); dielectric constant κ 3% low and 37% (76 cases); Tauc gap 13% low and 23% (31 cases, and 1 with no value). Over amorphous materials of all sorts, they were 1% high and 2% for 50 bond lengths, and 1% high and 13% for 53 coordination numbers. No formation energy or thermal conductivity was compared. Those cases had ε∞ from VASP's finite field at one k-point, so the index and κ with our DFT code's ε∞ haven't been compared with measurements.", "properties": {"density": {"bar": "met", "least_change_taken_as_resolved": "12%"}, "Young's modulus": {"bar": "missed, with an error in a change of 21% (23% among films), against a bar of 11% and 64% for predicting no change", "least_change_taken_as_resolved": "26%"}, "refractive index": {"bar": "missed, with an error in a change of 4.1% among films, against a bar of 3.5% and 19% for predicting no change", "least_change_taken_as_resolved": "7%"}, "dielectric constant κ": {"bar": "missed, with an error in a change of 37% (45% among films), against a bar of 15% and 90% for predicting no change", "least_change_taken_as_resolved": "57%"}, "mean bond length": {"bar": "missed, with an error in a change of 2.7% among films, against a bar of 2% and 22% for predicting no change", "least_change_taken_as_resolved": "4%"}, "mean coordination number": {"bar": "missed, with an error in a change of 13% (15% among films), against a bar of 10% and 69% for predicting no change", "least_change_taken_as_resolved": "17%"}}}, "density_g_per_cm3": {"mean": 7.014, "standard_error": 0.058, "cells": 6}, "youngs_modulus_gpa": {"mean": 95.434, "standard_error": 5.38, "cells": 6}, "refractive_index": {"mean": 2.159, "standard_error": 0.012, "cells": 4}, "static_dielectric_constant": {"mean": 18.63, "standard_error": 1.529, "cells": 4}, "tauc_gap_ev": {"mean": 3.027, "standard_error": 0.08, "cells": 4}, "mean_coordination": {"mean": 5.728, "standard_error": 0.055, "cells": 6}, "mean_bond_length_angstrom": {"mean": 2.12, "standard_error": 0.003, "cells": 6}, "formation_energy_ev_per_atom": {"mean": -1.894, "standard_error": 0.006, "cells": 6}, "reuss_lower_bound_on_youngs_modulus_gpa": 84.174, "neighbours": {"In": {"O": {"number": 5.793, "median_distance_angstrom": 2.164}}, "O": {"In": {"number": 2.792, "median_distance_angstrom": 2.164}, "W": {"number": 0.497, "median_distance_angstrom": 1.874}}, "W": {"O": {"number": 5.389, "median_distance_angstrom": 1.874}}}, "spectrum": {"note": "Near and below the gap it includes the defect states that so fast a quench leaves.", "photon_energy_ev": [2.0, 2.5, 3.0, 3.5, 4.0, 4.5, 5.0, 5.5, 6.0], "epsilon_2": [0.0, 0.006, 0.057, 0.283, 0.821, 1.566, 2.536, 3.211, 3.494]}, "notes_on_the_results": {"remarks": ["HSE06's highest filled and lowest empty levels at Γ, which may be a defect's, lie 2.69, 2.63, 2.88, 2.51 eV apart in the cells. It puts the six levels on each side of the gap 1.06 eV further apart, on average, than r²SCAN does.", "Tauc's line is fitted to the cells' mean r²SCAN spectrum of independent electrons, raised by that much, where α is 30,000 to 200,000 cm⁻¹. α first reaches 10,000 cm⁻¹ at 3.30 eV and 100,000 cm⁻¹ at 4.25 eV.", "The cells' own indices are 2.122, 2.167, 2.167, 2.178, and those cells' mean density is 6.959 g/cm³."]}, "run_times": ["r²SCAN response to a field in our DFT code, 4 runs (99 to 104 atoms): 35 to 42 s each on one H100."]}